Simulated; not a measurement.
{"formula": "KNaGeO3", "space_group": "Pna2_1", "property": "Pockels effect", "method": {"name": "r²SCAN perturbation theory for χ⁽²⁾, the Raman tensors, the Born charges and the vibrations at Γ, in a clamped cell at 0 K and at low optical frequency", "program": "The DFT code, with our own scripts for combining those by Veithen, Gonze and Ghosez's formula", "known_error": "In our tests on ten bulk crystals with gaps over 1.5 eV in r²SCAN, a main entry was typically 16% from the measured one and 0.6 to 1.3 times it, but three or four times off against films of AlN and GaN, and other entries were rougher."}, "notes": ["r is in Voigt's notation, with x, y and z along a, b and c. Symmetry gives the entries that aren't listed, and all change sign in the inverted crystal.", "Each largest value is over all polarisations of the light and directions of the field. The field's sense, which isn't given, is the one that makes r positive, and its parts' signs follow that.", "A field E changes the refractive index n by −n³rE/2.", "A direction in square brackets is a lattice vector's.", "The remaining notes are on the crystal's structure and ground state.", "The gap in r²SCAN is typically 20 to 30% too narrow, by our tests."], "values": {"largest_r_pm_per_V": 1.28, "largest_n3r_pm_per_V": 5.7, "largest_n3r_over_the_permittivity_along_the_field_pm_per_V": 0.7, "of_the_largest_r": {"light_polarised": "along [011]", "field": "at θ = 20° from z and φ = 90° from x", "electrons_part_pm_per_V": 0.27, "ions_part_pm_per_V": 1.01, "clamped_permittivity_along_the_field": 8.89, "vibrations_that_give_most": [{"frequency_cm-1": 464, "part_pm_per_V": 0.59, "kinetic_energy": "77% on O and 22% on Ge"}, {"frequency_cm-1": 116, "part_pm_per_V": 0.53, "kinetic_energy": "76% on K"}]}, "of_the_largest_n3r_over_the_permittivity": {"light_polarised": "at θ = 52° from z and φ = 90° from x", "field": "at θ = 49° from z and φ = 90° from x", "refractive_index": 1.645, "r_pm_per_V": 1.17, "electrons_part_pm_per_V": 0.3, "ions_part_pm_per_V": 0.87, "clamped_permittivity_along_the_field": 7.45, "vibrations_that_give_most": [{"frequency_cm-1": 464, "part_pm_per_V": 0.52, "kinetic_energy": "77% on O and 22% on Ge"}, {"frequency_cm-1": 116, "part_pm_per_V": 0.28, "kinetic_energy": "76% on K"}]}, "r_pm_per_V": {"r23": -1.26, "r33": -0.93, "r13": -0.66, "r42": -0.58, "r51": 0.35}, "electrons_parts_pm_per_V": {"r23": -0.26, "r33": -0.01, "r13": -0.02, "r42": -0.26, "r51": -0.02}, "ions_parts_pm_per_V": {"r23": -1.0, "r33": -0.92, "r13": -0.64, "r42": -0.32, "r51": 0.37}, "refractive_indices_for_light_polarised": {"along a": 1.633, "along b": 1.645, "along c": 1.645}}, "structure": {"cell": {"a": 6.89, "b": 10.643, "c": 4.765}, "sites": [["K", "4a", 0.1153, 0.2351, 0], ["Na", "4a", 0.1221, 0.9175, 0.0165], ["Ge", "4a", 0.1296, 0.5501, 0.9772], ["O", "4a", 0.0839, 0.531, 0.6031], ["O", "4a", 0.1341, 0.7078, 0.0444], ["O", "4a", 0.1633, 0.9614, 0.5352]], "relaxed_in": "r²SCAN", "starting_structure": "a calculated one from the Materials Project"}, "ground_state": {"method": "r²SCAN", "program": "dft", "energy_above_hull_meV_per_atom": 0, "magnetic_order": "none"}, "notes_on_the_results": {"notes": ["The electrons' response keeps r²SCAN's own gap, which is about 3.9 eV on its k-mesh, though a mesh can miss the band edges. The cell is clamped, as above its acoustic resonances, so the part that a piezoelectric strain adds is left out.", "The product n³r is largest for about the same light and field as r."]}, "run_times": {"this_property": ["r²SCAN DFPT Raman tensors and χ⁽²⁾ with their ground state (24 atoms, 24 k-points, 60-point k-mesh for the density and further k-points of its own for the field's response): 4.0 min on 16 vCPUs (Intel Xeon).", "r²SCAN DFPT Γ-point phonons, permittivity and Born charges with their ground state (24 atoms, 36 k-points, further k-points of its own for the field's response): 79 s on 16 vCPUs (AMD EPYC).", "Together these used 85 vCPU-minutes."]}}